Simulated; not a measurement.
{"formula": "AlN", "space_group": "P6_3mc", "property": "point defect", "of": {"defect": "interstitial Al"}, "method": {"name": "r²SCAN supercell at one k-point, searched from several starting structures in PBEsol, corrected for its size, and set against HSE06's band edges, with the energies of the states that are stable or nearly so from a larger supercell of 156 atoms", "program": "VASP 6.6.1, with our DFT code for the band edges and the permittivity, and pydefect 0.10.1 for the correction", "known_error": "This sort of defect wasn't checked systematically, but donors' levels deeper than 0.1 eV were 0.4 eV from measured ones on average, and anion vacancies' 0.6 eV; formation energies were 0.5 eV off for Schottky and Frenkel pairs, nearly all in halides, and a like calculation of neutral oxygen vacancies was 0.8 eV off; those tests had no larger supercell."}, "notes": ["Charges from +3 to −3 were calculated, in a supercell of 64 atoms whose images lie 9.6 Å apart. There, at one mean-value k-point, away from Γ, VASP relaxed 14 defect structures with PBEsol, and then, with r²SCAN, the best at each charge that the defect held. A relaxation stops, often at its first step in the second functional, once it is predicted to gain under 4 meV more in the first or 8 meV in the second, and that gain is counted. One that runs out of steps may have up to 50 meV left. The size correction (after Kumagai and Oba) uses a static permittivity of 7.7 to 9.1 by axis.", "The remaining notes are on the crystal's structure and ground state.", "The gap in r²SCAN is typically 20 to 30% too narrow, by our tests."], "caution": "Some of these results are doubtful; see the notes after them.", "structure": {"cell": {"a": 3.107, "c": 4.979}, "sites": [["Al", "2b", "1/3", "2/3", 0], ["N", "2b", "1/3", "2/3", 0.3816]], "relaxed_in": "r²SCAN", "starting_structure": "a measured one from the Crystallography Open Database"}, "values": {"host_band_gap_eV": 5.6, "stable_charges": null, "transition_levels": [{"charges": "+3/+2", "above_valence_band_eV": 3.74, "below_conduction_band_eV": 1.86}, {"charges": "+2/+1", "above_valence_band_eV": 3.74, "below_conduction_band_eV": 1.85}, {"charges": "+1/0", "above_valence_band_eV": 5.06, "below_conduction_band_eV": 0.54}, {"charges": "0/-1", "above_valence_band_eV": null, "below_conduction_band_eV": null}, {"charges": "-1/-2", "above_valence_band_eV": null, "below_conduction_band_eV": null}], "formation_energy_with_fermi_level_at_valence_band_top_eV": {"+3": -2.42, "+2": 1.32, "+1": 5.06, "0": 10.12, "-1": null, "-2": 21.14, "-3": 27.31}, "formation_energy_with_fermi_level_in_mid_gap_eV": 5.98, "growth_for_these_energies": {"favours_the_defect": "most", "chemical_potentials_from_elements_at_0_K_eV": {"Al": 0.0}, "in_equilibrium_with": ["elemental Al"]}, "opposite_growth": {"chemical_potentials_from_elements_at_0_K_eV": {"Al": -2.23}, "in_equilibrium_with": ["N₂ gas at 1000 K and 1 bar"], "adds_to_formation_energy_eV": 2.23}, "unpaired_electrons": {"+3": 0, "+2": 1, "+1": 0, "0": 1, "-1": 0, "-2": 1}, "capture_of_a_carrier": {"charge_before": 2, "captures": "hole", "zero_phonon_line_eV": 3.74, "relaxation_energy_eV": 1.8, "mean_phonon_energy_meV": 64, "huang_rhys_factor": 28.2, "classical_barrier_to_nonradiative_capture_eV": 0.52, "emission_peak_if_radiative_eV": 1.93, "emission_width_at_300_K_eV": 0.87}}, "ground_state": {"method": "r²SCAN", "program": "our DFT code", "energy_above_hull_meV_per_atom": 0, "magnetic_order": "none"}, "notes_on_the_results": {"notes": ["Aligned by the mean electrostatic potential, HSE06's valence-band top lies 0.67 eV below r²SCAN's, and its conduction-band bottom 0.02 eV above r²SCAN's, whose gap is 4.91 eV with the supercell's settings. Unless it is said below, a deep level stays put while those edges move, so its depth changes by that edge's shift.", "With r²SCAN, VASP also relaxed the states that are stable or nearly so in a larger supercell, of 156 atoms whose images lie 12.3 Å apart, and corrected them likewise. That changed their energies by −0.20 eV at +3, −0.20 eV at +2, −0.11 eV at +1, +0.03 eV at 0, −0.12 eV at −1 and −0.13 eV at −2. The results include those changes, while the structures, the relaxation that follows a capture and any other state's energy are the first cell's. Counting from the valence-band top, the first cell alone gave (+3/+1) at 3.69 eV; (+1/0) at 4.92 eV; (0/−2) at 5.59 eV. Not all of that is settled. A still larger cell might move (+1/0) and the formation energy by up to as much again, either way.", "At a charge of +3, it has 6 N at 1.92 to 2.25 Å and 3 Al at 2.31 Å. At a charge of +2, with one unpaired electron and 38% of the atoms' spin on one Al, it has 3 N at 1.84 Å. At a charge of +1, it has 3 N at 1.85 Å. At a charge of 0, with one unpaired electron and 55% of the atoms' spin on three N and two Al, it has 3 N at 1.85 to 2.03 Å, and one N atom has moved 0.9 Å off its site. At a charge of −2, with one unpaired electron, it has 3 N at 1.95 to 2.09 Å and 2 Al at 2.27 to 2.38 Å, and one Al atom has moved 0.7 Å away from it.", "At a charge of +2 the defect can capture a hole from the valence-band top, which frees 3.74 eV. The atoms then move, by 3.5 amu^½ Å in mass-weighted distance, and give 1.80 eV to phonons, so the emission peaks at 1.93 eV. Of that relaxation, 0.42 eV is the correction for the cell's size, mostly for the ions' polarisation beyond it. The motion and its forces are only those within the cell. By the forces that set off that motion, the phonons' mean energy is 64 meV, and so the Huang–Rhys factor is 28. That makes the band 0.80 eV wide at half its height in the cold, and 0.87 eV at 300 K. The two states' parabolas cross 0.52 eV up, which is the classical barrier to capture without light. Any error in HSE06's gap passes into these energies. Stiff modes rule the phonons' mean energy, so the Huang–Rhys factor is a lower bound. In our tests in GaN, this method's emission peaks were 0.15 to 0.9 eV too low.", "The closed shell at a charge of −1 came out unstable beside a stable open one, from whose structure it wasn't started. So a lower form or spin of it may have been missed, and its energy and levels aren't settled.", "These numbers aren't settled, and are only for information. The charges that came out stable are +3, +2, +1, 0 and −2. With the Fermi level at the valence-band top, the formation energy came out at 16.59 eV at a charge of −1. Counted from the valence-band top, the runs put the level (0/−2) at 5.51 eV.", "N₂ is taken as no richer than at 1000 K and 1 bar, and all else is at 0 K. With the Fermi level less than 0.81 eV above the valence-band top its energy is below zero, so it would form until it had pushed the Fermi level back.", "The size correction reaches 3.1 eV in the first supercell, so the energy at a charge of +3 and +2 is less sure. The charge +2 is stable by only 0.01 eV, which is within this method's error, so it may not be stable at all. Its structure at a charge of −1 isn't described here, and may differ by bonds that are broken or made. Each charge's spin was chosen in PBEsol, at a k-point that splits degenerate levels, so a higher one may be the true one. Only the nearest neighbours are listed, so longer bonds may be left out. HSE06 often makes so wide a gap too narrow, by a few tenths of an eV or, in the widest, by over 2 eV, so levels may lie further from one edge or both than is given, and one just inside the true gap may be missed. The edges' error also passes into the formation energies of charged states, and of those with a shallow or localised carrier.", "The remaining notes are on the crystal's structure and ground state.", "Only estimates put some other structures of this formula higher, so one may still be lower. They rest partly on a stored DFT result in our DFT code's r²SCAN, and partly on structures that a learned potential relaxed, and DFT didn't."]}, "run_times": {"this_property": ["Our DFT code, r²SCAN single point (4 atoms, 320 k-points): 4 s on 4 vCPUs (AMD EPYC).", "Our DFT code, HSE06 single point (4 atoms, 144 k-points): 3 s on 16 vCPUs (AMD EPYC).", "Our DFT code, r²SCAN single point with band energies (4 atoms, 600 k-points, bands at 4 k-points): 4 s on 4 vCPUs (AMD EPYC).", "Our DFT code, r²SCAN DFPT Γ-point phonons, permittivity and Born charges with their ground state (4 atoms, 320 k-points, 320-point k-mesh for the density and further k-points of its own for the field's response): 8 s on 4 vCPUs (Intel Xeon).", "pydefect, finite-size charge corrections, 25 runs: 2 to 3 s each on 4 vCPUs, summing to 53 s.", "Its runs, timed or not, include those on the perfect crystal, and any on an element, but not those behind its hull of competing phases."]}}